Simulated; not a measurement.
{"material": "amorphous Zn₄₉Ga₂₅Zr₂₀In₆ oxide", "nominal_atomic_percent": {"Ga": 10.62, "In": 2.55, "O": 57.54, "Zn": 20.81, "Zr": 8.49}, "how_its_cells_were_made": "The learned potential PET-MAD-S 1.6 cooled 6 melts of about 99 atoms (starting temperature 3000 to 4100 K) at 66 to 90 K/ps, with its pressure corrected to DFT's, to 45% of their starting temperature, and then to 300 K in a few ps. VASP, in r²SCAN+rVV10 without spin, then relaxed each glass's atoms and volume at 0 K. Springs kept the hot anions from pairing. So fast a quench leaves more disorder than a real glass has, and the composition may really crystallise or unmix.", "cell": "Number 4 of 6. One cell's values scatter about the glass's.", "atoms_in_the_cell": {"Ga": 10, "In": 2, "O": 57, "Zn": 21, "Zr": 9}, "structure": {"method": "A learned potential's quench, last relaxed in r²SCAN+rVV10 by our DFT code.", "cubic_cell_side_angstrom": 10.791, "positions_angstrom": {"Ga": [[1.61, 5.77, 7.86], [1.53, 6.63, 3.85], [9.41, 10.35, 3.86], [4.03, 5.25, 2.84], [6.65, 10.4, 1.89], [5.73, 2.3, 7.34], [5.52, 8.48, 6.85], [1.95, 3.82, 9.85], [8.13, 6.34, 1.06], [5.45, 0.19, 4.82]], "In": [[1.42, 3.32, 2.55], [8.12, 8.54, 9.15]], "O": [[9.19, 1.75, 0.52], [1.39, 1.86, 7.05], [9.36, 8.93, 5.05], [4.02, 9.37, 7.44], [9.52, 1.78, 8.29], [7.34, 7.6, 10.79], [10.32, 4.2, 2.77], [1.31, 4.54, 0.67], [10.73, 6.61, 4.83], [2.09, 8.06, 10.34], [7.75, 3.05, 3.22], [9.08, 0.79, 5.24], [6.76, 3.7, 6.41], [2.36, 1.57, 2.03], [1.55, 2.34, 4.43], [4.66, 6.6, 3.98], [9.66, 3.33, 5.68], [2.26, 5.14, 6.3], [5.05, 6.63, 6.87], [2.97, 9.51, 2.89], [3.66, 0.42, 5.14], [0.52, 4.44, 8.73], [6.29, 5.2, 8.88], [4.0, 6.01, 1.18], [5.62, 8.89, 2.09], [4.83, 7.75, 9.77], [7.25, 7.79, 7.37], [6.55, 5.94, 1.89], [6.49, 1.19, 5.94], [10.28, 9.52, 7.57], [2.84, 2.28, 9.98], [1.36, 7.14, 2.09], [9.32, 6.91, 2.27], [1.81, 10.4, 8.6], [5.91, 0.78, 3.13], [1.16, 10.33, 5.49], [2.3, 7.77, 5.07], [7.53, 10.36, 8.21], [4.77, 0.87, 8.34], [5.09, 3.98, 3.57], [9.92, 7.36, 9.81], [8.59, 4.73, 0.2], [1.07, 7.5, 7.75], [7.91, 5.82, 4.95], [6.62, 0.3, 0.18], [8.92, 5.23, 7.78], [5.73, 9.18, 5.11], [0.84, 10.16, 0.41], [6.7, 2.32, 9.03], [9.38, 10.02, 10.08], [3.98, 2.56, 6.8], [2.87, 5.38, 9.22], [8.4, 10.13, 2.37], [3.86, 10.56, 0.01], [2.32, 4.97, 3.5], [0.13, 0.09, 3.03], [5.57, 2.97, 0.62]], "Zn": [[4.61, 6.11, 8.77], [6.46, 5.41, 3.78], [8.58, 10.18, 6.65], [4.43, 8.52, 3.71], [3.62, 6.36, 5.66], [9.9, 3.52, 7.63], [0.26, 0.67, 8.1], [2.35, 6.31, 0.28], [9.94, 0.01, 1.17], [10.78, 5.8, 1.67], [9.81, 4.89, 4.58], [2.16, 0.75, 0.25], [1.94, 8.89, 1.41], [6.76, 3.98, 10.26], [9.71, 5.49, 9.52], [8.88, 7.32, 4.1], [2.51, 3.3, 5.86], [5.88, 2.65, 2.46], [8.97, 3.24, 1.66], [0.12, 1.64, 5.54], [3.58, 9.2, 9.38]], "Zr": [[0.42, 8.92, 9.46], [8.2, 0.97, 9.65], [4.91, 1.36, 10.27], [7.14, 5.66, 7.09], [0.54, 8.5, 6.02], [3.13, 0.57, 7.16], [2.1, 0.31, 3.7], [5.46, 7.4, 0.81], [7.85, 2.54, 5.11]]}}, "density": {"method": "The volume that VASP's r²SCAN+rVV10 gave after the learned potential's quench.", "known_error": "It was 4% from the measured density (root mean square) in 45 oxide glasses and dense films.", "g_per_cm3": 5.33}, "thermal_conductivity": {"method": "Calculated by the harmonic theory of Allen and Feldman, in r²SCAN+rVV10 without spin, by our plane-wave PAW DFT code. That relaxed the cell's atoms again at its volume, to 0.003 eV/Å, and found its force constants by perturbation theory, at 500 eV and Γ. They were interpolated to 4×4×4 wavevectors, with the long-ranged forces of the Born charges. A mode's diffusivity sums its couplings to the others by the heat flux, and we gave that sum's delta function a Gaussian's standard deviation of 1 meV, which is four spacings of the lower half of the modes. The modes have Bose–Einstein statistics, and the structure is frozen at every temperature. Anharmonicity, the long free paths of sound waves, any electrons' heat and a film's interfaces are left out.", "known_error": "It usually reads low, and it failed its check on films. For about 55 bulk oxide glasses at room temperature, it gave a median 0.8 of the measured value, and 0.65 to 1.1 for eight in ten. About a quarter of those were measured as diffusivities, which we multiplied by our own heat capacities. For 19 oxide and nitride films the median was 0.8 too, but that range was 0.5 to 1.6, and it predicted the changes between one laboratory's films no better than assuming none. In–Zn and In–Ga–Zn oxides read 0.45 to 0.75, and no oxide of Hf or Zr could be checked. Other temperatures are nearly unchecked, and the cold values can be much lower still, as Si₃N₄'s was at 100 K.", "at_300_k_w_per_m_k": 0.822, "along_x_y_and_z_at_300_k_w_per_m_k": [0.809, 0.818, 0.838], "by_temperature_w_per_m_k": {"100 K": 0.467, "150 K": 0.611, "200 K": 0.708, "250 K": 0.775, "300 K": 0.822, "400 K": 0.879, "500 K": 0.911, "600 K": 0.93}}, "dielectric_response": {"method": "Perturbation theory in r²SCAN+rVV10 by our DFT code, on a shifted 2×2×2 mesh, with the ions' part from the harmonic modes at Γ. One soft mode can dominate that part in a cell.", "known_error": "These weren't themselves checked against measurements. In 356 oxide cells both constants were a median 2% above those of a method in VASP, whose static constant erred by about 25% against measured oxides. That one was 1.6 to 1.8 times too high for five of nine films with much La or Zr, and only 0.4 to 0.6 of the four highest measured constants, those of Nb₂O₅, SrTa₂O₆, LaLuO₃ and a bismuth borate.", "electronic_dielectric_constant": 3.98, "static_dielectric_constant": 13.5, "mean_born_charges_e": {"Ga": 2.85, "In": 3.16, "O": -2.17, "Zn": 2.14, "Zr": 4.87}}, "run_times": ["r²SCAN+rVV10 relaxation, perturbation theory with a field and Allen–Feldman sums in our DFT code (99 atoms): 570 s on 16 vCPUs (AMD EPYC)."]}